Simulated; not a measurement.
{"material": "Tb on AlP(001)", "family": "semiconductors under one contact", "design": {"semiconductor": "AlP", "face": "(001)", "contact": "Tb"}, "name": "Tb on AlP(001)", "semiconductor": "AlP", "semiconductor_face": "(001)", "contact": "Tb", "contact_structure": "hcp", "contact_space_group": "P6_3/mmc", "spin": "none, so any magnetic order is left out", "terminating_element": null, "segregated_element": null, "method": "Periodic cells of alternating semiconductor and contact, each with two interfaces and its own orientation of the contact, which takes the strain. The learned potential PET-MAD chose each cell's endings and arrangement. Our DFT code then relaxed all but the semiconductor's middle in r²SCAN (PAW, 480 eV). A barrier joins r²SCAN's Fermi level to the bulk's HSE06 band edges through the electrostatic potential in that middle, with spin–orbit coupling in the valence edge. It and the interface energy are means of the cell's two interfaces. The interface energy is against the bulk semiconductor and the strained contact, whose strain energy is the learned potential's, at the chemical potentials given, which are in the middle of any range that is left free, and against the pure element for any added atoms. That with no reservoir has each cell at the potentials that favour it least, of those that the two crystals allow. A relaxation has settled once its forces are under 0.12 eV/Å and the next step promises under 0.03 eV, or once they are under 0.35 eV/Å and two steps have gained under 0.03 eV.", "check_against_measurements": {"summary": "The calculated electron barriers were compared with 84 published values, for cleanly laid metals and a few silicides on 16 semiconductors, and their difference between two semiconductors under one contact was 0.42 eV off (root mean square), or 0.38 eV without two partly finished cases. Diamond, SiC, GaN and ZnO were then set aside, as their barriers had been 0.6 to 1.2 eV off in separate checks of changing the contact, and on the other eleven it was 0.30 eV off, against 0.58 eV for predicting none, with barriers that were 0.16 eV too low on average, and nearly 0.4 eV on ZnS, ZnTe and CdTe. The difference between two contacts on one III–V crystal was worse than predicting none, and so was that between two nitrides or other such compounds on Si or Ge. On Ge, counting a later comparison, six of the seven contacts that were calculated under 0.35 eV measure 0.49 to 0.60. The ordered alloys, InAs, GaSb, AlSb, AlP, BP, BAs, BeTe, CdSe, the polar faces of CdS, compound contacts on any of these but Si and Ge, hole barriers, interface energies and the effect of changing the face are unchecked.", "properties": {"electron barrier": {"bar": "missed, with an error in a change of 0.42 eV, against a bar of 0.40 and 1.50 for predicting no change, once two partly finished cases are counted", "least_change_taken_as_resolved": "0.45 eV"}}, "failed": {"a barrier's change between two contacts on one III–V crystal": "an error in a change of 0.22 eV, against a bar of 0.40 and 0.17 for predicting no change", "a barrier's change between two nitrides or other such compounds on Si or Ge": "an error in a change of 0.36 eV, against a bar of 0.40 and 0.26 for predicting no change"}}, "notes": ["the 4f electrons of Tb are held in the core, as for a trivalent atom", "every interface is clean and at 0 K; the search lets the outer 3 to 4 Å of each crystal mix, which for a reactive metal can take up most or all of the contact, as that may be only 11 Å thick", "the search is short and can miss the lowest arrangement, and the barriers have no image lowering or band bending", "the k-mesh is shifted to leave out the zone's centre, so states at a band's very edge aren't sampled; a negative barrier means that the Fermi level lies in the band, and its size is rough", "VASP supplied the band edges' small steps from the k-mesh to the true extrema, and the spin–orbit shift", "the learned potential was given Y in place of Tb"], "caution": "Some of these results are doubtful; see the notes after them.", "electron_barrier_eV": 0.18, "hole_barrier_eV": 2.08, "hse06_band_gap_eV": 2.26, "interface_energy_J_per_m2": -1.91, "interface_energy_with_no_reservoir_J_per_m2": -1.35, "values_are": "means over the cells", "cells_without_a_result": 0, "barrier_standard_error_eV": 0.17, "barrier_standard_error_is": "from these cells' scatter", "chemical_potentials_against_the_elements_eV": {"Al": -0.75, "P": -0.75, "Tb": 0.0}, "cells": [{"contact_face": "(10-10)", "contact_strains_percent": [-0.1, -2.8], "area_angstrom2": 59.9, "formula": "Al33P39Tb26", "electron_barrier_eV": 0.35, "hole_barrier_eV": 1.91, "interface_energy_J_per_m2": -1.94, "rough_electron_barriers_at_the_semiconductors_upper_and_lower_faces_from_the_field_in_its_middle_eV": [0.24, 0.45], "depth_of_the_deepest_atom_whose_bonding_differs_from_the_bulks_angstrom": 5.5, "k_mesh": [6, 2, 1], "largest_force_eV_per_angstrom": 0.111, "relaxation_settled": true, "thickest_mixed_layer_angstrom": 5.0, "contact_atoms": 26, "contact_atoms_over_3.6_angstrom_from_the_semiconductors": 4, "structure_from_the_learned_potential": {"lattice_angstrom": [[3.869, 3.869, 0.0], [-7.738, 7.738, 0.0], [-3.674, 4.34, 37.552]], "species": ["Tb", "Tb", "Tb", "P", "P", "P", "Tb", "Tb", "Tb", "P", "Al", "Tb", "P", "Al", "Al", "Al", "Tb", "Al", "P", "P", "P", "P", "Al", "Al", "Al", "Al", "P", "P", "P", "P", "Al", "Al", "Al", "Al", "P", "P", "P", "P", "Al", "Al", "Al", "Al", "P", "P", "P", "P", "Al", "Al", "Al", "Al", "P", "P", "P", "P", "Al", "Al", "Al", "Al", "P", "P", "P", "P", "Al", "Al", "Al", "Al", "P", "P", "P", "P", "Al", "Al", "Al", "Al", "P", "P", "P", "Tb", "P", "Tb", "Tb", "Tb", "P", "Tb", "Tb", "P", "Tb", "Tb", "Tb", "Tb", "Tb", "Tb", "Tb", "Tb", "Tb", "Tb", "Tb", "Tb"], "cartesian_positions_angstrom": [[-4.561, 5.744, -14.977], [-2.071, 3.131, -14.15], [0.616, 0.653, -14.104], [-0.069, 4.993, -14.035], [-4.95, 10.078, -13.821], [-4.045, 4.788, -12.471], [-1.72, 6.396, -12.47], [-3.135, 9.434, -11.844], [1.245, 3.726, -11.953], [-0.725, 1.818, -11.802], [-4.258, 6.674, -10.773], [-2.571, 3.562, -10.535], [-0.362, 5.288, -10.25], [-4.86, 9.606, -9.38], [-2.283, 6.14, -9.046], [-2.205, 9.757, -8.941], [-0.059, 1.712, -8.99], [0.619, 5.597, -8.11], [2.009, 3.68, -7.692], [-5.788, 7.869, -7.629], [-1.965, 3.788, -7.682], [-1.908, 7.844, -7.497], [0.023, -0.026, -6.149], [0.022, 3.874, -6.177], [-3.846, 3.86, -6.136], [-3.887, 7.758, -6.17], [0.0, 1.935, -4.788], [0.0, 5.804, -4.788], [-3.869, 5.804, -4.788], [-3.869, 9.673, -4.788], [-1.935, 9.673, -3.42], [1.935, 1.935, -3.42], [1.935, 5.804, -3.42], [-1.935, 5.804, -3.42], [-5.804, 7.738, -2.052], [1.935, 3.869, -2.052], [-1.935, 3.869, -2.052], [-1.935, 7.738, -2.052], [-3.869, 3.869, -0.684], [-3.869, 7.738, -0.684], [0.0, 0.0, -0.684], [0.0, 3.869, -0.684], [-3.869, 5.804, 0.684], [-3.869, 9.673, 0.684], [0.0, 1.935, 0.684], [0.0, 5.804, 0.684], [1.935, 5.804, 2.052], [-1.935, 5.804, 2.052], [-5.804, 5.804, 2.052], [1.935, 1.935, 2.052], [-1.935, 3.869, 3.42], [-1.935, 7.738, 3.42], [-5.804, 7.738, 3.42], [1.935, 3.869, 3.42], [0.0, 0.0, 4.788], [0.0, 3.869, 4.788], [-3.869, 3.869, 4.788], [-3.869, 7.738, 4.788], [0.01, 1.93, 6.166], [-0.007, 5.799, 6.167], [-3.876, 5.81, 6.163], [-3.867, 9.672, 6.199], [-1.943, 5.833, 7.505], [1.945, 5.843, 7.541], [-5.79, 5.787, 7.538], [-5.82, 9.63, 7.586], [-2.131, 3.94, 8.891], [-1.878, 7.732, 8.946], [1.917, 3.878, 8.9], [-5.611, 7.656, 8.996], [0.08, 0.765, 9.643], [-0.13, 3.235, 9.714], [-3.671, 7.657, 10.413], [-0.052, 7.72, 10.44], [-0.008, 1.961, 11.717], [0.042, 5.975, 12.116], [-3.81, 5.752, 11.944], [-5.993, 7.549, 12.249], [-3.914, 9.367, 12.138], [1.94, 3.878, 12.014], [-1.745, 3.896, 12.737], [-1.888, 7.675, 13.365], [-6.612, 8.097, 14.759], [-4.548, 9.923, 14.942], [0.415, 5.479, 14.991], [-2.727, 8.02, 16.044], [-0.295, 2.215, 16.058], [-2.677, 4.907, 15.995], [-5.282, 6.728, 16.611], [-3.681, 9.201, 18.528], [1.539, 4.204, 18.273], [-1.034, 6.923, 18.185], [-6.87, 8.659, 19.477], [-1.657, 3.598, 19.271], [-4.248, 6.052, 19.897], [-5.002, 10.66, 21.456], [0.236, 5.569, 21.457], [-2.306, 8.001, 21.702]]}, "structure_relaxed_in_r2scan": {"lattice_angstrom": [[3.869, 3.869, 0.0], [-7.738, 7.738, 0.0], [-3.704, 4.176, 37.43]], "species": ["Tb", "Tb", "Tb", "P", "P", "P", "Tb", "Tb", "Tb", "P", "Al", "Tb", "P", "Al", "Al", "Al", "Tb", "Al", "P", "P", "P", "P", "Al", "Al", "Al", "Al", "P", "P", "P", "P", "Al", "Al", "Al", "Al", "P", "P", "P", "P", "Al", "Al", "Al", "Al", "P", "P", "P", "P", "Al", "Al", "Al", "Al", "P", "P", "P", "P", "Al", "Al", "Al", "Al", "P", "P", "P", "P", "Al", "Al", "Al", "Al", "P", "P", "P", "P", "Al", "Al", "Al", "Al", "P", "P", "P", "Tb", "P", "Tb", "Tb", "Tb", "P", "Tb", "Tb", "P", "Tb", "Tb", "Tb", "Tb", "Tb", "Tb", "Tb", "Tb", "Tb", "Tb", "Tb", "Tb"], "cartesian_positions_angstrom": [[-4.579, 5.966, -14.888], [-2.043, 3.248, -14.139], [0.647, 0.75, -13.792], [-0.076, 5.141, -13.993], [-5.037, 10.289, -13.716], [-3.877, 4.823, -12.538], [-1.727, 6.602, -12.524], [-3.355, 9.39, -11.802], [1.142, 3.978, -11.799], [-0.822, 2.06, -11.712], [-4.538, 6.69, -11.057], [-2.61, 3.79, -10.383], [-0.533, 5.617, -10.212], [-4.881, 9.622, -9.249], [-2.482, 6.814, -9.474], [-2.131, 9.767, -8.944], [-0.122, 1.552, -9.017], [0.516, 5.536, -8.11], [1.969, 3.638, -7.691], [-5.767, 7.851, -7.609], [-1.876, 3.581, -7.693], [-1.913, 7.886, -7.477], [0.012, -0.012, -6.157], [-0.024, 3.853, -6.177], [-3.781, 3.829, -6.216], [-3.871, 7.754, -6.167], [0.0, 1.935, -4.788], [0.0, 5.804, -4.788], [-3.869, 5.804, -4.788], [-3.869, 9.673, -4.788], [-1.935, 9.673, -3.42], [1.935, 1.935, -3.42], [1.935, 5.804, -3.42], [-1.935, 5.804, -3.42], [-5.804, 7.738, -2.052], [1.935, 3.869, -2.052], [-1.935, 3.869, -2.052], [-1.935, 7.738, -2.052], [-3.869, 3.869, -0.684], [-3.869, 7.738, -0.684], [0.0, 0.0, -0.684], [0.0, 3.869, -0.684], [-3.869, 5.804, 0.684], [-3.869, 9.673, 0.684], [0.0, 1.935, 0.684], [0.0, 5.804, 0.684], [1.935, 5.804, 2.052], [-1.935, 5.804, 2.052], [-5.804, 5.804, 2.052], [1.935, 1.935, 2.052], [-1.935, 3.869, 3.42], [-1.935, 7.738, 3.42], [-5.804, 7.738, 3.42], [1.935, 3.869, 3.42], [0.0, 0.0, 4.788], [0.0, 3.869, 4.788], [-3.869, 3.869, 4.788], [-3.869, 7.738, 4.788], [0.018, 1.929, 6.164], [0.01, 5.795, 6.165], [-3.878, 5.813, 6.163], [-3.861, 9.679, 6.184], [-1.936, 5.837, 7.505], [1.958, 5.826, 7.559], [-5.796, 5.803, 7.552], [-5.797, 9.638, 7.58], [-2.153, 3.926, 8.863], [-1.881, 7.74, 8.934], [1.928, 3.855, 8.924], [-5.605, 7.686, 8.994], [0.094, 0.86, 9.61], [-0.167, 3.329, 9.803], [-3.654, 7.651, 10.412], [-0.061, 7.71, 10.424], [0.005, 1.938, 11.789], [0.059, 5.911, 12.006], [-3.783, 5.732, 11.926], [-5.957, 7.522, 12.26], [-3.894, 9.356, 12.161], [1.954, 3.858, 11.882], [-1.756, 3.871, 12.741], [-1.818, 7.617, 13.328], [-6.551, 8.095, 14.785], [-4.535, 9.953, 14.919], [0.37, 5.466, 14.96], [-2.661, 8.088, 15.997], [-0.352, 2.238, 15.949], [-2.83, 4.87, 15.751], [-5.2, 6.771, 16.678], [-3.655, 9.204, 18.551], [1.496, 4.235, 18.261], [-1.083, 6.866, 18.045], [-6.888, 8.673, 19.463], [-1.713, 3.618, 19.149], [-4.283, 6.011, 19.962], [-5.034, 10.675, 21.361], [0.177, 5.637, 21.363], [-2.355, 7.945, 21.684]]}}, {"contact_face": "(10-10)", "contact_strains_percent": [5.9, 3.1], "area_angstrom2": 89.8, "formula": "Al48P56Tb32", "electron_barrier_eV": 0.01, "hole_barrier_eV": 2.25, "interface_energy_J_per_m2": -1.89, "k_mesh": [4, 2, 1], "largest_force_eV_per_angstrom": 0.103, "relaxation_settled": true, "thickest_mixed_layer_angstrom": 4.7, "contact_atoms": 32, "contact_atoms_over_3.6_angstrom_from_the_semiconductors": 3, "structure_from_the_learned_potential": {"lattice_angstrom": [[7.738, 0.0, 0.0], [0.0, 11.608, 0.0], [-0.008, -0.875, 33.713]], "species": ["P", "Tb", "Tb", "Tb", "Tb", "Tb", "Tb", "Tb", "Tb", "P", "P", "P", "P", "P", "P", "Al", "Tb", "Tb", "Al", "Tb", "Al", "Al", "Al", "P", "P", "P", "P", "P", "P", "Al", "Al", "Al", "Al", "Al", "Al", "Al", "P", "P", "P", "P", "P", "P", "Al", "Al", "Al", "Al", "Al", "Al", "P", "P", "P", "P", "P", "P", "Al", "Al", "Al", "Al", "Al", "Al", "P", "P", "P", "P", "P", "P", "Al", "Al", "Al", "Al", "Al", "Al", "P", "P", "P", "P", "P", "P", "Al", "Al", "Al", "Al", "Al", "Al", "P", "P", "P", "P", "P", "P", "Al", "Al", "Al", "Al", "Al", "Al", "P", "P", "P", "P", "P", "P", "Al", "Al", "Al", "Al", "Al", "Al", "Tb", "Tb", "Tb", "Tb", "Tb", "P", "P", "P", "P", "P", "P", "Tb", "Tb", "Tb", "Tb", "Tb", "Tb", "Tb", "Tb", "P", "Tb", "Tb", "Tb", "Tb", "Tb", "Tb", "Tb", "Tb"], "cartesian_positions_angstrom": [[3.882, 9.097, -14.262], [1.929, 1.869, -13.284], [5.806, 1.844, -13.314], [5.906, 7.723, -13.03], [1.87, 7.654, -13.062], [3.914, 4.844, -12.764], [7.765, 10.74, -12.355], [3.837, 10.821, -12.252], [7.743, 4.504, -12.142], [7.73, 1.743, -10.969], [5.758, 5.837, -10.83], [3.781, 1.705, -10.885], [1.95, 9.497, -10.859], [2.061, 5.757, -10.848], [5.814, 9.681, -10.727], [5.816, 0.596, -10.048], [3.879, 7.627, -9.938], [7.746, 7.844, -9.925], [1.786, 1.671, -9.396], [4.004, 4.021, -9.497], [1.355, 5.603, -8.589], [2.518, 9.791, -8.582], [5.172, 9.748, -8.392], [1.972, 3.577, -7.618], [5.83, 7.681, -7.47], [1.926, 7.692, -7.52], [5.797, 0.204, -7.608], [1.871, 0.129, -7.56], [5.825, 3.634, -7.522], [3.848, 0.062, -6.199], [3.915, 3.847, -6.125], [3.861, 7.727, -6.11], [-0.043, 0.023, -6.174], [0.01, 3.829, -6.162], [0.019, 7.742, -6.094], [6.444, 5.617, -8.529], [3.869, 1.935, -4.788], [3.869, 5.804, -4.788], [3.869, 9.673, -4.788], [0.0, 1.935, -4.788], [0.0, 5.804, -4.788], [0.0, 9.673, -4.788], [5.804, 9.673, -3.42], [5.804, 1.935, -3.42], [5.804, 5.804, -3.42], [1.935, 9.673, -3.42], [1.935, 1.935, -3.42], [1.935, 5.804, -3.42], [5.804, 11.608, -2.052], [5.804, 3.869, -2.052], [5.804, 7.738, -2.052], [1.935, 11.608, -2.052], [1.935, 3.869, -2.052], [1.935, 7.738, -2.052], [0.0, 7.738, -0.684], [0.0, 0.0, -0.684], [0.0, 3.869, -0.684], [3.869, 7.738, -0.684], [3.869, 0.0, -0.684], [3.869, 3.869, -0.684], [0.0, 9.673, 0.684], [0.0, 1.935, 0.684], [0.0, 5.804, 0.684], [3.869, 9.673, 0.684], [3.869, 1.935, 0.684], [3.869, 5.804, 0.684], [1.935, 5.804, 2.052], [1.935, 9.673, 2.052], [1.935, 1.935, 2.052], [5.804, 5.804, 2.052], [5.804, 9.673, 2.052], [5.804, 1.935, 2.052], [1.935, 7.738, 3.42], [1.935, 11.608, 3.42], [1.935, 3.869, 3.42], [5.804, 7.738, 3.42], [5.804, 11.608, 3.42], [5.804, 3.869, 3.42], [3.869, 3.869, 4.788], [3.869, 7.738, 4.788], [3.869, 0.0, 4.788], [7.738, 3.869, 4.788], [7.738, 7.738, 4.788], [7.738, 0.0, 4.788], [3.872, 5.808, 6.199], [3.861, 9.664, 6.175], [3.874, 1.938, 6.153], [7.732, 5.808, 6.2], [7.743, 9.664, 6.176], [7.733, 1.938, 6.153], [1.935, 1.94, 7.455], [5.804, 1.973, 7.484], [5.802, 9.655, 7.518], [1.933, 9.616, 7.539], [1.933, 5.84, 7.563], [5.801, 5.831, 7.588], [1.933, 11.612, 8.853], [5.8, 0.036, 8.868], [1.929, 3.835, 8.905], [5.802, 7.786, 9.01], [5.797, 3.833, 8.983], [1.934, 7.743, 9.061], [3.872, 11.032, 10.101], [7.728, 11.031, 10.096], [0.056, 4.484, 10.207], [3.801, 4.485, 10.206], [7.707, 7.181, 10.305], [3.897, 7.183, 10.312], [1.925, 1.818, 11.051], [5.797, 1.851, 11.167], [1.927, 9.414, 11.754], [5.797, 9.451, 11.798], [5.794, 5.424, 12.286], [0.092, 3.486, 12.395], [3.758, 3.485, 12.389], [0.018, 11.555, 12.447], [3.84, 11.554, 12.455], [7.69, 7.624, 12.712], [3.908, 7.626, 12.724], [1.928, 5.692, 13.092], [1.924, 0.984, 14.297], [5.799, 0.72, 14.363], [5.81, 7.123, 14.812], [0.13, 9.697, 14.891], [3.73, 9.707, 14.892], [4.078, 3.756, 15.212], [7.483, 3.834, 15.23], [1.941, 5.386, 15.85], [7.716, 0.889, 17.295], [7.853, 6.685, 17.506], [3.882, 0.913, 17.347], [3.904, 6.411, 17.526], [5.987, 3.704, 18.359], [5.823, 9.583, 18.054], [1.825, 3.685, 18.2], [1.908, 9.732, 18.27]]}, "structure_relaxed_in_r2scan": {"lattice_angstrom": [[7.738, 0.0, 0.0], [0.0, 11.608, 0.0], [0.0, -1.002, 33.546]], "species": ["P", "Tb", "Tb", "Tb", "Tb", "Tb", "Tb", "Tb", "Tb", "P", "P", "P", "P", "P", "P", "Al", "Tb", "Tb", "Al", "Tb", "Al", "Al", "Al", "P", "P", "P", "P", "P", "P", "Al", "Al", "Al", "Al", "Al", "Al", "Al", "P", "P", "P", "P", "P", "P", "Al", "Al", "Al", "Al", "Al", "Al", "P", "P", "P", "P", "P", "P", "Al", "Al", "Al", "Al", "Al", "Al", "P", "P", "P", "P", "P", "P", "Al", "Al", "Al", "Al", "Al", "Al", "P", "P", "P", "P", "P", "P", "Al", "Al", "Al", "Al", "Al", "Al", "P", "P", "P", "P", "P", "P", "Al", "Al", "Al", "Al", "Al", "Al", "P", "P", "P", "P", "P", "P", "Al", "Al", "Al", "Al", "Al", "Al", "Tb", "Tb", "Tb", "Tb", "Tb", "P", "P", "P", "P", "P", "P", "Tb", "Tb", "Tb", "Tb", "Tb", "Tb", "Tb", "Tb", "P", "Tb", "Tb", "Tb", "Tb", "Tb", "Tb", "Tb", "Tb"], "cartesian_positions_angstrom": [[3.835, 9.157, -14.35], [1.987, 1.98, -13.072], [5.743, 1.942, -13.103], [5.912, 7.747, -13.109], [1.877, 7.65, -13.1], [3.924, 5.014, -12.895], [7.732, 10.806, -12.311], [3.877, 10.786, -12.224], [7.741, 4.494, -12.024], [7.732, 1.774, -10.87], [5.748, 5.861, -10.841], [3.76, 1.553, -10.774], [1.931, 9.47, -10.876], [2.076, 5.782, -10.857], [5.828, 9.606, -10.732], [5.811, 0.554, -10.084], [3.876, 7.618, -9.969], [7.746, 7.828, -9.945], [1.801, 1.712, -9.345], [4.001, 3.97, -9.645], [1.386, 5.602, -8.59], [2.518, 9.806, -8.628], [5.193, 9.735, -8.436], [1.977, 3.588, -7.579], [5.828, 7.67, -7.454], [1.922, 7.709, -7.502], [5.801, 0.188, -7.621], [1.878, 0.121, -7.555], [5.804, 3.602, -7.541], [3.864, 0.065, -6.227], [3.914, 3.854, -6.155], [3.86, 7.716, -6.118], [-0.047, 0.013, -6.196], [-0.011, 3.83, -6.2], [0.017, 7.748, -6.098], [6.431, 5.592, -8.541], [3.869, 1.935, -4.788], [3.869, 5.804, -4.788], [3.869, 9.673, -4.788], [0.0, 1.935, -4.788], [0.0, 5.804, -4.788], [0.0, 9.673, -4.788], [5.804, 9.673, -3.42], [5.804, 1.935, -3.42], [5.804, 5.804, -3.42], [1.935, 9.673, -3.42], [1.935, 1.935, -3.42], [1.935, 5.804, -3.42], [5.804, 11.608, -2.052], [5.804, 3.869, -2.052], [5.804, 7.738, -2.052], [1.935, 11.608, -2.052], [1.935, 3.869, -2.052], [1.935, 7.738, -2.052], [0.0, 7.738, -0.684], [0.0, 0.0, -0.684], [0.0, 3.869, -0.684], [3.869, 7.738, -0.684], [3.869, 0.0, -0.684], [3.869, 3.869, -0.684], [0.0, 9.673, 0.684], [0.0, 1.935, 0.684], [0.0, 5.804, 0.684], [3.869, 9.673, 0.684], [3.869, 1.935, 0.684], [3.869, 5.804, 0.684], [1.935, 5.804, 2.052], [1.935, 9.673, 2.052], [1.935, 1.935, 2.052], [5.804, 5.804, 2.052], [5.804, 9.673, 2.052], [5.804, 1.935, 2.052], [1.935, 7.738, 3.42], [1.935, 11.608, 3.42], [1.935, 3.869, 3.42], [5.804, 7.738, 3.42], [5.804, 11.608, 3.42], [5.804, 3.869, 3.42], [3.869, 3.869, 4.788], [3.869, 7.738, 4.788], [3.869, 0.0, 4.788], [7.738, 3.869, 4.788], [7.738, 7.738, 4.788], [7.738, 0.0, 4.788], [3.874, 5.811, 6.182], [3.863, 9.676, 6.175], [3.87, 1.932, 6.148], [7.732, 5.812, 6.179], [7.746, 9.676, 6.175], [7.738, 1.931, 6.145], [1.934, 1.962, 7.484], [5.805, 1.976, 7.495], [5.805, 9.684, 7.542], [1.935, 9.656, 7.568], [1.931, 5.847, 7.556], [5.805, 5.838, 7.583], [1.931, 11.649, 8.895], [5.798, 0.057, 8.904], [1.926, 3.855, 8.874], [5.802, 7.799, 8.969], [5.81, 3.842, 8.922], [1.931, 7.763, 9.016], [3.862, 11.026, 10.082], [7.735, 11.021, 10.078], [0.048, 4.533, 10.145], [3.821, 4.541, 10.109], [7.721, 7.228, 10.276], [3.879, 7.226, 10.271], [1.926, 1.911, 11.237], [5.799, 1.955, 11.309], [1.929, 9.494, 11.788], [5.796, 9.51, 11.762], [5.796, 5.577, 12.156], [0.048, 3.642, 12.318], [3.8, 3.653, 12.267], [0.002, 11.617, 12.421], [3.844, 11.626, 12.43], [7.686, 7.686, 12.672], [3.901, 7.68, 12.675], [1.918, 5.703, 12.99], [1.908, 0.645, 14.495], [5.8, 0.516, 14.481], [5.786, 6.973, 14.756], [0.091, 9.572, 14.898], [3.762, 9.568, 14.901], [4.048, 3.571, 15.008], [7.497, 3.659, 15.11], [1.973, 5.24, 15.691], [7.68, 0.816, 17.408], [7.919, 6.638, 17.31], [3.942, 1.006, 17.404], [3.972, 6.178, 17.412], [6.09, 3.641, 18.251], [5.858, 9.546, 17.964], [1.74, 3.62, 18.097], [1.915, 9.832, 18.16]]}}], "notes_on_the_results": {"known_limit": "Where our DFT code holds a lanthanide's 4f shell in the core, it uses pslibrary's PAW files with an added f projector. That projector was set by agreement with VASP, so a repeat in VASP isn't wholly independent. ", "notes": ["in cells 1 and 2 the two interfaces together are rich in the semiconductor's anions, as the search could choose among a face's endings and add atoms; a real contact with fewer to draw on could have another barrier", "at electron barriers under 0.04 eV the Fermi level is inside r²SCAN's own conduction band, whose electrons may hold the barrier up", "in all of its cells the two crystals have mixed, so the interface isn't abrupt: the barrier there is that of the mixed layer found, and not of the contact's own crystal and face, and the interface energy includes the heat of that reaction, as far as this thin cell and short search let it go", "the search could add or remove atoms at the chemical potentials given, as if from a reservoir, and the interface energy includes what that gained; had the two crystals been their only source, with pure elements left over, the same cells would give −1.35 J/m², or less if those elements reacted in turn"]}, "run_times": ["structure search with the learned potential PET-MAD, 2 runs (98 to 136 atoms): 351 to 710 s each on 16 vCPUs (AMD EPYC, Intel Xeon).", "r²SCAN relaxation in our DFT code, 2 runs (98 to 136 atoms): 89 to 117 s each on 16 vCPUs (AMD EPYC).", "r²SCAN single point in our DFT code (98 atoms): 247 s on 16 vCPUs (AMD EPYC).", "r²SCAN single point in our DFT code (136 atoms): 126 s on 16 vCPUs (AMD EPYC)."]}